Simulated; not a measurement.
{"material": "amorphous Si₃₁Al₂₉B₂₇Zr₁₃ oxide", "family": "silicate glasses and oxynitrides", "design": {"base": "Si", "second": "Al", "second_percent": 29, "third": "B", "third_percent": 27, "fourth": "Zr", "fourth_percent": 13, "nitrogen": 0}, "nominal_atomic_percent": {"Al": 10.66, "B": 9.93, "O": 63.24, "Si": 11.4, "Zr": 4.78}, "method": "One cell of this glass, which learned potentials quenched from the melt and DFT then relaxed. One cell's values scatter about the glass's. Springs kept the hot anions from pairing. So fast a quench leaves more disorder than a real glass has, and the composition may really crystallise or unmix. VASP then calculated the cells in r²SCAN+rVV10 at one k-point, without spin. A cell counts as relaxed if no force is over 0.15 eV/Å. A learned potential proposes how the ions follow a strain or a field, and directions in which it slides are pinned. That can leave one cell's modulus a fifth too high. The moduli are Voigt's averages, an upper bound. Neighbours are counted within 1.32 times the cation's usual distance to its three nearest anions, and their means are over the cations. The mean bond length averages each kind of bond's median. The formation energy is from the elements' crystals and molecules, whose runs had their own cutoff and k-meshes, with no correction. The electrons' responses are plain r²SCAN's. The spectrum is of independent electrons on a finer mesh, with the empty bands raised by HSE06's shift. Tauc's line is fitted where α is 30,000 to 200,000 per cm, and no gap is given where it ends well below the cells' lowest transitions. The index is at 633 nm, from ε∞ in a finite field, with that spectrum's dispersion.", "check_against_measurements": {"summary": "Against measurements on dense films and bulk glasses of oxides and oxynitrides, this method's mean error, and its root-mean-square error in a change, were: density 1% low and 5% (45 cases); Young's modulus 18% low and 21% (29 cases); index 1% high and 3% (34 cases); dielectric constant κ 3% low and 37% (76 cases); Tauc gap 13% low and 23% (31 cases, and 1 with no value). Over amorphous materials of all sorts, they were 1% high and 2% for 50 bond lengths, and 1% high and 13% for 53 coordination numbers. No formation energy or thermal conductivity was compared.", "properties": {"density": {"bar": "met", "least_change_taken_as_resolved": "12%"}, "Young's modulus": {"bar": "missed, with an error in a change of 21% (23% among films), against a bar of 11% and 64% for predicting no change", "least_change_taken_as_resolved": "26%"}, "refractive index": {"bar": "missed, with an error in a change of 4.1% among films, against a bar of 3.5% and 19% for predicting no change", "least_change_taken_as_resolved": "7%"}, "dielectric constant κ": {"bar": "missed, with an error in a change of 37% (45% among films), against a bar of 15% and 90% for predicting no change", "least_change_taken_as_resolved": "57%"}, "Tauc gap": {"bar": "missed, with an error in a change of 23%, against a bar of 9% and 39% for predicting no change", "least_change_taken_as_resolved": "26%"}, "mean bond length": {"bar": "missed, with an error in a change of 2.7% among films, against a bar of 2% and 22% for predicting no change", "least_change_taken_as_resolved": "4%"}, "mean coordination number": {"bar": "missed, with an error in a change of 13% (15% among films), against a bar of 10% and 69% for predicting no change", "least_change_taken_as_resolved": "17%"}}}, "atoms_in_the_cell": {"Al": 10, "B": 10, "O": 62, "Si": 11, "Zr": 5}, "density_g_per_cm3": 2.766, "youngs_modulus_gpa": 50.733, "mean_coordination": 3.944, "mean_bond_length_angstrom": 1.71, "formation_energy_ev_per_atom": -2.989, "static_dielectric_constant": 6.233, "refractive_index": 1.612, "tauc_gap_ev": 5.459, "bulk_modulus_gpa": 37.19, "shear_modulus_gpa": 19.932, "electronic_dielectric_constant": 2.555, "hse06_gap_between_levels_at_gamma_ev": 5.024, "failures": [], "structure_from_the_learned_potential": {"cubic_cell_side_angstrom": 10.866, "positions_angstrom": {"Al": [[6.33, 0.385, 7.807], [6.917, 7.659, 0.439], [4.321, 8.742, 2.186], [2.549, 0.434, 1.122], [1.286, 2.804, 5.757], [10.423, 0.134, 0.371], [10.749, 6.584, 1.799], [10.609, 6.137, 8.287], [3.823, 9.493, 7.25], [3.87, 1.227, 9.167]], "B": [[4.129, 7.5, 10.658], [9.074, 5.091, 6.285], [1.7, 9.406, 5.433], [2.92, 3.769, 7.864], [0.232, 0.418, 6.342], [6.316, 8.739, 6.644], [7.824, 1.456, 4.322], [7.56, 3.808, 7.8], [0.678, 2.289, 1.504], [9.233, 10.766, 3.107]], "O": [[5.065, 8.009, 0.717], [5.637, 9.637, 7.493], [0.668, 3.589, 1.907], [9.99, 7.27, 3.272], [6.385, 3.726, 7.073], [3.465, 5.115, 7.889], [7.036, 5.909, 0.434], [9.443, 10.65, 9.891], [8.104, 8.236, 1.569], [1.308, 6.857, 8.072], [3.293, 10.794, 8.201], [3.532, 1.175, 10.854], [0.855, 4.16, 4.591], [3.834, 7.5, 3.245], [1.202, 10.304, 0.11], [4.376, 6.354, 10.043], [10.541, 10.631, 7.41], [9.199, 7.022, 8.64], [0.006, 1.714, 6.066], [8.361, 5.266, 5.181], [1.202, 5.858, 2.846], [3.824, 7.651, 7.437], [5.101, 3.138, 4.73], [7.434, 8.114, 7.055], [8.753, 4.29, 7.333], [9.916, 2.006, 8.706], [7.569, 3.389, 9.103], [5.714, 5.753, 4.802], [2.812, 9.571, 1.703], [3.085, 3.809, 3.104], [10.764, 4.813, 9.392], [6.446, 1.179, 1.496], [8.131, 3.465, 0.677], [5.693, 8.532, 5.477], [9.866, 10.642, 1.94], [3.751, 2.949, 8.553], [8.992, 1.13, 3.706], [10.722, 1.957, 0.433], [3.042, 9.233, 5.652], [2.482, 6.242, 5.749], [8.018, 0.405, 7.752], [7.453, 4.917, 2.836], [7.491, 7.35, 3.914], [9.569, 5.497, 1.168], [5.446, 9.892, 2.646], [5.269, 3.719, 10.748], [5.59, 1.301, 6.548], [1.113, 10.603, 5.538], [8.798, 9.636, 3.775], [4.257, 1.359, 2.975], [1.48, 1.385, 2.077], [6.665, 0.769, 4.058], [1.781, 3.578, 7.237], [0.938, 8.317, 5.058], [5.699, 1.106, 9.28], [0.701, 7.797, 0.9], [7.096, 8.258, 9.711], [2.681, 2.101, 5.023], [7.673, 2.478, 5.22], [2.943, 8.166, 10.447], [6.712, 6.0, 8.403], [10.283, 5.777, 6.449]], "Si": [[5.706, 0.576, 2.785], [6.146, 2.605, 5.843], [7.189, 5.791, 4.18], [1.819, 8.846, 0.532], [2.683, 6.509, 7.39], [9.464, 0.454, 8.42], [3.77, 2.572, 3.982], [1.537, 4.256, 3.1], [7.646, 7.361, 8.505], [8.584, 8.189, 3.094], [8.025, 4.993, 1.312]], "Zr": [[6.483, 2.278, 10.762], [4.336, 7.183, 5.044], [0.555, 6.468, 4.82], [5.266, 4.878, 9.146], [9.681, 3.394, 10.001]]}}, "structure_relaxed_by_dft": {"cubic_cell_side_angstrom": 10.862, "positions_angstrom": {"Al": [[6.324, 0.387, 7.796], [6.901, 7.656, 0.435], [4.319, 8.73, 2.187], [2.556, 0.427, 1.133], [1.272, 2.821, 5.751], [10.419, 0.13, 0.362], [10.736, 6.587, 1.792], [10.627, 6.126, 8.296], [3.841, 9.477, 7.239], [3.871, 1.214, 9.168]], "B": [[4.139, 7.506, 10.64], [9.085, 5.083, 6.29], [1.707, 9.411, 5.427], [2.922, 3.756, 7.864], [0.231, 0.433, 6.33], [6.337, 8.729, 6.631], [7.823, 1.475, 4.322], [7.547, 3.819, 7.803], [0.67, 2.282, 1.507], [9.23, 10.772, 3.101]], "O": [[5.068, 8.017, 0.715], [5.651, 9.636, 7.471], [0.644, 3.584, 1.919], [9.982, 7.276, 3.263], [6.368, 3.743, 7.071], [3.479, 5.103, 7.883], [7.03, 5.905, 0.437], [9.432, 10.637, 9.882], [8.082, 8.238, 1.569], [1.327, 6.846, 8.088], [3.308, 10.766, 8.209], [3.549, 1.16, 10.859], [0.85, 4.167, 4.591], [3.831, 7.473, 3.23], [1.208, 10.31, 0.103], [4.407, 6.37, 10.014], [10.54, 10.639, 7.408], [9.217, 7.014, 8.653], [10.852, 1.729, 6.049], [8.388, 5.273, 5.175], [1.193, 5.865, 2.844], [3.84, 7.643, 7.428], [5.085, 3.15, 4.729], [7.457, 8.104, 7.05], [8.747, 4.285, 7.338], [9.886, 2.011, 8.713], [7.535, 3.398, 9.109], [5.72, 5.74, 4.83], [2.812, 9.56, 1.699], [3.079, 3.821, 3.093], [10.784, 4.803, 9.402], [6.443, 1.149, 1.492], [8.116, 3.455, 0.686], [5.701, 8.509, 5.469], [9.872, 10.644, 1.935], [3.745, 2.93, 8.556], [8.987, 1.144, 3.701], [10.712, 1.95, 0.428], [3.051, 9.23, 5.646], [2.477, 6.232, 5.748], [8.011, 0.408, 7.731], [7.441, 4.904, 2.844], [7.485, 7.343, 3.916], [9.557, 5.49, 1.17], [5.423, 9.881, 2.686], [5.259, 3.717, 10.753], [5.583, 1.316, 6.549], [1.119, 10.608, 5.538], [8.786, 9.641, 3.769], [4.255, 1.37, 2.97], [1.487, 1.385, 2.076], [6.659, 0.795, 4.057], [1.779, 3.578, 7.233], [0.939, 8.32, 5.057], [5.7, 1.095, 9.276], [0.694, 7.8, 0.894], [7.093, 8.255, 9.702], [2.661, 2.112, 5.009], [7.664, 2.499, 5.224], [2.941, 8.159, 10.434], [6.737, 5.99, 8.398], [10.299, 5.768, 6.464]], "Si": [[5.696, 0.571, 2.794], [6.132, 2.622, 5.841], [7.192, 5.782, 4.192], [1.816, 8.844, 0.52], [2.695, 6.499, 7.388], [9.45, 0.455, 8.414], [3.758, 2.58, 3.974], [1.525, 4.261, 3.096], [7.663, 7.356, 8.505], [8.573, 8.189, 3.092], [8.013, 4.984, 1.321]], "Zr": [[6.467, 2.266, 10.766], [4.333, 7.175, 5.038], [0.543, 6.477, 4.817], [5.28, 4.869, 9.136], [9.674, 3.4, 10.011]]}}, "run_times": ["melt and quench on the learned potential PET-MAD-S 1.6 (with VASP's single points, to correct its pressure), 6 runs (98 to 100 atoms): 4,169 to 6,624 s each on 4 vCPUs (AMD EPYC, Intel Xeon).", "r²SCAN+rVV10 relaxation in VASP, 6 runs (98 to 100 atoms): 233 to 608 s each on 16 vCPUs (AMD EPYC, Intel Xeon).", "r²SCAN response to a field in VASP, 4 runs (98 atoms): 1,088 to 1,870 s each on 16 vCPUs (AMD EPYC).", "r²SCAN+rVV10 force constants in VASP, 4 runs (98 atoms): 635 to 759 s each on 16 vCPUs (AMD EPYC, Intel Xeon).", "r²SCAN+rVV10 elastic constants in VASP, 6 runs (98 to 100 atoms): 600 to 1,541 s each on 16 vCPUs (AMD EPYC, Intel Xeon).", "HSE06 levels in VASP, 4 runs (98 atoms): 129 to 199 s each on 16 vCPUs (AMD EPYC, Intel Xeon).", "r²SCAN optical spectrum in VASP, 4 runs (98 atoms): 564 to 701 s each on 16 vCPUs (AMD EPYC).", "r²SCAN response to a field in VASP (again, by damped steps, as the Born charges had missed their sum rule), 3 runs (98 atoms): 1,494 to 2,718 s each on 16 vCPUs (AMD EPYC, Intel Xeon)."]}